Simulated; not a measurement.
{"formula": "Bi4GeSe7", "space_group": "P-3m1", "property": "Seebeck coefficient against doping and temperature", "of": {"carriers": "holes"}, "method": {"name": "Boltzmann equation at a constant relaxation time, on HSE06's bands with spin–orbit coupling, as our own script fitted them to its levels and r²SCAN's", "program": "The DFT code and BoltzTraP2 26.3.1", "known_error": "In our tests on five undoped semimetals at 300 K, it had the wrong sign in two, and missed the measured coefficients by 8 to 79 μV/K, while it gave another, Fe₂VAl, a false gap of about 1 eV. In later tests with the DFT code on ScAs and WSi₂, whose bands overlap by over 1 eV, it had the right signs, and missed their small coefficients by up to 7 μV/K. In our tests on 16 doped crystals with gaps under 1 eV in r²SCAN, it missed 66 measured coefficients by 20 μV/K in the median, and nine in ten by under 70. Our checks add no k-points between the lines that a note describes, so a value can occasionally be off by several times what they show, above all where many bands cross near an edge, as in a supercell."}, "notes": ["The undoped values hang on the gap, and the coefficient above all on the assumption that electrons and holes have the same relaxation time. At 300 K they hold only for a perfect crystal, since a real one's defects can outnumber so few carriers.", "Each mass is that of one parabolic band with as many holes and the same conductivity or Seebeck coefficient. Those are of the holes alone, and count the undoped crystal's own among them.", "The values without an axis are for grains of all orientations side by side.", "While one sign of carrier conducts, the coefficient depends on how the relaxation time changes with energy, and not on its length. The second set of values has scattering in proportion to the density of states, which in doped crystals missed measurements by more, nearly always falling short, and sometimes had the wrong sign.", "The highest power factor is sought among the dopings of 10¹⁷ to 10²¹ per cm³ that give the coefficient the carriers' own sign, and leave the Fermi level within 0.5 eV of the gap.", "Doping only moves the Fermi level in the static crystal's bands, which is crude at 10²¹ per cm³. Phonon drag and polarons are left out, and whether the crystal can be so doped or so heated isn't calculated.", "The remaining notes are on the crystal's structure and ground state.", "The ground state's two gaps alone don't show whether spin–orbit coupling has inverted the bands.", "Without spin–orbit coupling, the gap in r²SCAN+rVV10 of a compound of Pb, Bi or Po can be far wider than the real one, as it is in PbTe and Bi₂Te₃.", "With spin–orbit coupling a gap in r²SCAN+rVV10 is usually too narrow, unless the bands are inverted, so it needn't be nearer the real one than the gap without."], "caution": "Some of these results are doubtful; see the notes after them.", "structure": {"cell": {"a": 4.114, "c": 22.826}, "sites": [["Bi", "2d", "1/3", "2/3", 0.1542], ["Bi", "2d", "1/3", "2/3", 0.4147], ["Ge", "1a", 0, 0, 0], ["Se", "1b", 0, 0, 0.5], ["Se", "2c", 0, 0, 0.2228], ["Se", "2d", "1/3", "2/3", 0.654], ["Se", "2d", "1/3", "2/3", 0.9321]], "relaxed_in": "r²SCAN+rVV10", "starting_structure": "a calculated one from the Alexandria database"}, "values": {"net_doping_per_cm3": [1e+18, 1e+19, 1e+20, 1e+21], "seebeck_coefficient_microvolt_per_K": {"300 K": [307, 151, 121, 42], "600 K": [92, 310, 204, 84], "900 K": [-44, 141, 260, 118]}, "seebeck_coefficient_with_scattering_by_density_of_states_microvolt_per_K": {"300 K": [220, 64, -18, -6], "600 K": [-93, 135, 33, -23], "900 K": [-139, -90, 65, -12]}, "seebeck_coefficient_by_axis_microvolt_per_K": {"a": {"300 K": [312, 155, 104, 47], "600 K": [72, 300, 193, 86], "900 K": [-69, 112, 252, 118]}, "c": {"300 K": [266, 107, 242, null], "600 K": [289, 390, 268, null], "900 K": [273, 373, 302, null]}}, "conductivity_over_relaxation_time_1e18_per_ohm_m_s": {"300 K": [0.11, 0.89, 6.1, 38], "600 K": [0.18, 0.65, 5.0, 31], "900 K": [0.84, 0.84, 3.7, 25]}, "conductivity_over_relaxation_time_by_axis_1e18_per_ohm_m_s": {"a": {"300 K": [0.15, 1.2, 8.0, 45], "600 K": [0.25, 0.86, 6.4, 37], "900 K": [1.2, 1.1, 4.7, 30]}, "c": {"300 K": [0.035, 0.22, 2.2, 24], "600 K": [0.05, 0.22, 2.3, null], "900 K": [0.19, 0.28, 1.9, null]}}, "undoped_seebeck_coefficient_microvolt_per_K": {"300 K": -121, "600 K": -78, "900 K": -64}, "undoped_seebeck_coefficient_with_scattering_by_density_of_states_microvolt_per_K": {"300 K": -225, "600 K": -171, "900 K": -141}, "undoped_seebeck_coefficient_by_axis_microvolt_per_K": {"a": {"300 K": -127, "600 K": -95, "900 K": -88}, "c": {"300 K": -70, "600 K": 133, "900 K": 254}}, "undoped_conductivity_over_relaxation_time_1e18_per_ohm_m_s": {"300 K": 0.0065, "600 K": 0.19, "900 K": 0.86}, "undoped_conductivity_over_relaxation_time_by_axis_1e18_per_ohm_m_s": {"a": {"300 K": 0.0087, "600 K": 0.27, "900 K": 1.2}, "c": {"300 K": 0.002, "600 K": 0.044, "900 K": 0.18}}, "undoped_carriers_of_each_sign_per_cm3": {"300 K": 2.2e+16, "600 K": 9.6e+17, "900 K": 6.1e+18}, "fermi_level_below_the_valence_band_top_eV": {"300 K": [-0.02, 0.05, 0.18, 0.33], "600 K": [-0.12, -0.02, 0.13, 0.31], "900 K": [-0.17, -0.12, 0.05, 0.27]}, "conductivity_mass_in_electron_masses": {"300 K": [0.26, 0.32, 0.46, 0.74], "600 K": [0.42, 0.45, 0.56, 0.92], "900 K": [0.68, 0.69, 0.76, 1.1]}, "seebeck_mass_in_electron_masses": {"300 K": [0.23, 0.29, 0.98, 1.4], "600 K": [0.57, 0.63, 1.1, 1.5], "900 K": [1.0, 1.1, 1.2, 1.5]}, "highest_power_factor_over_relaxation_time_1e10_W_per_m_K2_s": {"300 K": 17, "600 K": 31, "900 K": 39}, "doping_at_that_power_factor_per_cm3": {"300 K": 3e+20, "600 K": 4e+20, "900 K": 5e+20}, "seebeck_coefficient_at_that_power_factor_microvolt_per_K": {"300 K": 100, "600 K": 141, "900 K": 163}, "gap_of_these_bands_eV": 0.23}, "ground_state": {"method": "r²SCAN+rVV10", "program": "dft", "energy_above_hull_meV_per_atom": 16, "magnetic_order": "none"}, "notes_on_the_results": {"notes": ["The bands are r²SCAN's, corrected by a fit to HSE06's own levels at 34 k-points. Near the edges the fit misses a point that is left out of it by about 3 meV, on average.", "The bands have a gap of 0.23 eV, against a gap of 0.12 eV in r²SCAN with spin–orbit coupling. HSE06 was made self-consistent on a thin k-mesh, which can widen a narrow gap by about 0.05 eV.", "The sums count the calculated bands' states within 1.2 eV of the band edges, with BoltzTraP2's limit on the Fermi function's argument (fd._FD_XMAX) set to 60. For the second set, our script finds the mean squared velocity at each energy in bins of 0.005 meV, on up to eight randomly shifted k-meshes.", "BoltzTraP2 interpolated the bands from 609 k-points that symmetry leaves distinct, and misses further points near the edges by about 2 meV. The crystal's lattice planes lie up to 22.8 Å apart, so each k-point near a band edge was put on a line of 16 across the zone, at right angles to those planes. As a check, the sums were repeated with lines of half as many, and with a Fourier series that is smoother from one line to the next, and on a coarser mesh of the interpolated bands, each time with other random shifts. That changes the given tables of Seebeck coefficients and conductivities by 5% or less, with a coefficient's size taken as at least 86 μV/K and at most 500. Any that it changes by over 5%, or doesn't give, is null, as is an axis's coefficient wherever its conductivity is. So is any mass or power factor that rests on one, or itself changes by over 10%, or whose best doping isn't settled.", "The undoped crystal's own electrons and holes change the coefficient by 10 μV/K or more up to 10¹⁹ per cm³ at 600 K and up to 10¹⁹ at 900 K, and the second set's often at heavier doping and lower temperature too. Those values, of which some even have their sign reversed, hang on the gap, and on giving electrons and holes the same relaxation time."]}, "run_times": {"this_property": ["r²SCAN single point, 2 runs (12 atoms): 12 s (144 k-points) and 13 s (36 k-points) on 4 vCPUs (Intel Xeon).", "r²SCAN single point with band energies (12 atoms, 144 k-points, bands at 71 k-points): 10 s on 16 vCPUs (AMD EPYC).", "r²SCAN single point with band energies (12 atoms, 144 k-points, bands at 8 k-points): 10 s on 4 vCPUs (AMD EPYC).", "r²SCAN+SOC single point with band energies, 12 runs (12 atoms, 98 k-points): from 17 s (bands at 3 k-points) to 4.7 min (bands at 77 k-points) on 16 vCPUs, summing to 24 min.", "Gaussian-process model of a hybrid's correction to the bands, 3 runs: 1 s each on 4 vCPUs (Intel Xeon), summing to 3 s.", "HSE06+SOC single point with band energies, 4 runs (12 atoms, 16 k-points, light settings): from 99 s (bands at 6 k-points) to 1.9 min (bands at 9 k-points) on 32 vCPUs (AMD EPYC), summing to 7.2 min.", "BoltzTraP2, band interpolation and Boltzmann transport, 4 runs (12 atoms, 8 bands): from 22 s (309 irreducible k-points) to 41 s (609 irreducible k-points) on 4 vCPUs (Intel Xeon), summing to 2.1 min.", "Together these used 10 vCPU-hours."]}}